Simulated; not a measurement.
{"formula": "Cu2NiSn", "space_group": "Fm-3m", "property": "a structure, formation energy and energy above competing phases from up to four learned potentials", "method": {"name": "a look by learned potentials, starting from the crystal as relaxed in r²SCAN", "program": "UPET 0.3.1; MACE 0.3.16; ASE 3.30", "run_in": "the learned potential PET-OMATPES", "as_run": ["Learned potentials relaxed the crystal again, with its symmetry kept, so the structure and all values here come from their relaxations and not from DFT's. They give no moments and no gap. This is PET-OMATPES's structure."], "in_general": "Up to four learned potentials, and not DFT, relax the crystal, its elements and its likeliest competing phases: PET-MAD 1.6 and PET-OMATPES, which learned r²SCAN, and PET-OMat and MACE-MPA-0, which learned PBE. The first that suits it gives the values. None has dispersion or tells magnetic orders apart. For nine in ten dense, nonmagnetic crystals, volume was within 1% of r²SCAN's, and energy above competing phases within 25 meV per atom. ASE relaxes each structure, and our own scripts compare their energies. A gas is taken as a solid, with a fixed correction to r²SCAN's gas in the potentials that learned that functional."}, "notes": ["potential | learned from | space group | volume (Å³ per atom) | formation energy (eV per atom) | height above the lowest mixture (meV per atom)", "Fixed settings of the potentials' relaxations of a crystal and its competing phases, unless a run says otherwise: BFGS moves the atoms and the cell together, in steps of up to 0.15 Å, until the forces are under 0.003 eV/Å or ten energies in a row lie within 0.04 meV per atom. It stops after 300 steps, or fewer in a cell of over 20 atoms, and has then settled only if its energy moved by under 2 meV per atom in the last fifth of those steps."], "caution": "Some of these results are doubtful; see the notes after them.", "values": {"volume_in_a_learned_potential_at_its_own_relaxed_structure_in_Å³_per_atom": 13.49, "formation_energy_in_a_learned_potential_at_its_own_relaxed_structures_in_eV_per_atom": 0.084, "energy_above_competing_phases_in_a_learned_potential_at_its_own_relaxed_structures_in_meV_per_atom": 188}, "structure": {"cell": {"a": 5.998}, "sites": [["Cu", "8c", 0.25, 0.25, 0.25], ["Ni", "4a", 0, 0, 0], ["Sn", "4b", 0.5, 0.5, 0.5]], "relaxed_in": "r²SCAN", "starting_structure": "a calculated one from the Materials Project"}, "notes_on_the_results": {"notes": ["Learned potentials relaxed the crystal again, with its symmetry kept, so the structure and all values here come from their relaxations and not from DFT's. They give no moments and no gap. This is PET-OMATPES's structure.", "Relaxed Cu₂NiSn: space group Fm-3m, 4 atoms in the primitive cell, 13.49 Å³ per atom, 9.37 g/cm³", "{\"group\": \"Fm-3m\", \"cell\": {\"a\": 5.999}, \"sites\": [[\"Cu\", \"8c\", 0.25, 0.25, 0.25], [\"Ni\", \"4a\", 0, 0, 0], [\"Sn\", \"4b\", 0.5, 0.5, 0.5]]}", "Neighbours: Cu has 4 Ni at 2.60 Å, 4 Sn at 2.60 Å and 6 Cu at 3.00 Å. Ni has 8 Cu at 2.60 Å and 6 Sn at 3.00 Å. Sn has 8 Cu at 2.60 Å and 6 Ni at 3.00 Å.", "PET-OMATPES | r²SCAN | Fm-3m | 13.49 | 0.084 | 188", "PET-OMat | PBE | Fm-3m | 13.90 | 0.028 | 159", "MACE-MPA-0 | PBE | Fm-3m | 13.92 | 0.036 | 163", "Each potential's energies are on its own scale. It relaxed the elements too, and the listed phases that were likeliest to compete: 16 compounds of other formulas. In PET-OMATPES the energy above these competing phases is 188 meV per atom, which is the height above the mixture.", "PET-MAD is left out, since it learned from calculations without spin. Given the above, the following numbers count as no result, and can be far off. PET-MAD gave a volume of 13.51 Å³ per atom, a formation energy of 0.058 eV per atom and a height of 193 meV per atom above the lowest mixture.", "In PET-OMATPES, the lowest mixture is 50% elemental Cu (space group Fm-3m) and 50% NiSn (space group P6_3/mmc), by atoms. In PET-OMat, it is 44% elemental Cu (space group Fm-3m), 34% Ni₆Sn₅ (from our own calculations, space group C2/c) and 22% Ni₂Cu₂Sn₃ (from our own calculations, space group C2/m), by atoms. In MACE-MPA-0, it is 50% elemental Cu (space group Fm-3m), 31% Ni₆Sn₅ (from our own calculations, space group C2/c) and 19% Ni₃Sn₄ (from the Materials Project, space group C2/m), by atoms. In PET-MAD, it is 45% elemental Cu (space group Fm-3m), 34% Ni₆Sn₅ (from our own calculations, space group C2/c) and 20% Ni₄Cu₃Sn₆ (from our own calculations, space group Cm), by atoms.", "Relaxing the crystal took 3 steps in PET-OMATPES (from PET-OMat's result), 3 steps in PET-OMat and 3 steps in MACE-MPA-0."]}, "run_times": {"this_calculation": ["The learned potentials MACE-MPA-0, PET-MAD, PET-OMat and PET-OMATPES, relaxation in each, 22 runs: from 16 s (6 atoms) to 50 s (56 atoms) on 4 vCPUs, summing to 9.6 min."]}}